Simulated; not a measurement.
{"formula": "ScRuAuZn", "space_group": "Pmmm", "property": "optical response and colour of a metal", "method": {"name": "r²SCAN", "program": "dft", "known_error": "In our tests on 21 metals, its reflectance near 633 nm missed the measured one by 4 percentage points in the median, but by 19 to 28 in copper, TiN and AuAl₂, and in an earlier test by 38 in VN."}, "notes": ["The spectrum is that of independent particles, without local fields or spin–orbit coupling. The free electrons' damping isn't calculated, but taken as 0.1 eV. The transitions between bands are smeared by 0.1 eV, and their lifetimes, which would smooth peaks and dips, are left out.", "A reflectance is a flat surface's at normal incidence, and the colour is that of its mirror reflection in daylight. They and ε are means over polarisations. The film is free-standing and has that mean ε, and the sunlight is AM1.5G. The sphere is far smaller than the wavelength, and a value for a range is a mean over photon energy. The dip is the lowest clear local minimum from 390 to 750 nm, and its place is only rough.", "r²SCAN puts the filled d bands of Au too high, so any transitions from them begin too low, in a true metal by some tenths of an eV.", "The lowest plasmon is taken as the first energy at which ε₁ rises through zero with an ε₂ under 2, or under 5 if that zero is sharp. The strongest peak of energy loss can lie far higher. Over 8 eV ε₁ often grazes zero, so the plasmon can be many eV wide, and another zero could have counted. Its energy hasn't been tested against measurement."], "structure": {"cell": {"a": 3.55, "b": 4.085, "c": 4.329}, "sites": [["Sc", "1a", 0, 0, 0], ["Ru", "1f", 0.5, 0.5, 0], ["Au", "1d", 0.5, 0, 0.5], ["Zn", "1g", 0, 0.5, 0.5]], "relaxed_in": "r²SCAN", "starting_structure": "a calculated one from the Alexandria database"}, "values": {"unscreened_plasma_energy_of_free_electrons_eV": 3.55, "least_unscreened_plasma_energy_over_polarisations_eV": 3.03, "polarisation_of_plasmon_and_onset": "along a", "lowest_plasmon_eV": 13.41, "interband_onset_eV": null, "reflectance_percent": {"450 nm": 51, "550 nm": 55, "633 nm": 60, "650 nm": 61}, "permittivity_at_633_nm": {"ε1": -3.4, "ε2": 25}, "dip_in_reflectance": {"wavelength_nm": 440, "reflectance_percent": 51}, "interband_ε2": {"0.5 eV": 54, "0.75 eV": 40, "1 eV": 36, "1.25 eV": 33, "1.5 eV": 38, "2 eV": 24, "3 eV": 19, "5 eV": 6.1}, "plasmonic_quality_−ε1/ε2_at_633_nm": 0.13, "colour_CIELAB": {"L*": 80, "a*": 2, "b*": 4, "C*": 5}, "sunlight_absorbed_by_an_opaque_piece_percent": 41, "daylight_through_a_10_nm_film_percent": 21, "width_of_hyperbolic_range_eV": 0.0, "absorption_of_a_small_sphere_in_water_um2_per_um3": {"400 to 700 nm": 13, "700 to 1350 nm": 3.7}, "mean_interband_ε2_from_800_to_2500_nm": 38}, "ground_state": {"method": "r²SCAN", "program": "dft", "energy_above_hull_meV_per_atom": 39, "magnetic_order": "none"}, "notes_on_the_results": {"notes": ["The free electrons' plasma energy is 3.55 eV (4.0 along a, 3.6 along b and 3.0 along c). The plasmon is given for light polarised along a, where the crystal conducts best. That polarisation's ε₁ first rises through zero at 1.10 eV, but with an ε₂ of 27 that is too damped to count as a plasmon. The lowest zero that is sharp, or has little loss, is the plasmon at 13.41 eV.", "Up to 8 eV, the mean ε₂ of the transitions between bands has a local peak of 6.7 at 7.3 eV. For light polarised along a, the ε₂ of the transitions between bands is already over 1 at 0.3 eV, the lowest energy that is looked at, so no onset is given. A clear window, in which it stays under 1 just above the plasmon, is looked for only where the plasmon lies under 5 eV.", "At 633 nm, by axis, ε is −4.1 + 22i along a, 1.5 + 29i along b and −7.5 + 25i along c. Depending on the polarisation, it reflects 59% along a, 59% along b and 63% along c, a contrast of 5 points by the unrounded values.", "The absorption of a small sphere of it in water has no strong, clear peak between 0.5 and 5 eV, but rises to 85 μm² per μm³ by 5 eV. The sphere's plasmon needs ε₁ near −3.5 and a small ε₂.", "From 6.08 eV to 7.97 eV, ε₁ is negative for one polarisation and positive for another, and that is the widest of several such stretches. But to count as hyperbolic it has to be larger in size than ε₂ in both, and no such range is 0.05 eV wide. Within that stretch it comes nearest at 7.22 eV, where ε is −0.52 + 6.9i along a, −2.1 + 6.9i along b and 1.9 + 6.2i along c."]}, "run_times": {"this_property": ["r²SCAN single point with independent-particle optics (4 atoms, 972 k-points, 60 bands, k·p interpolation between the k-points): 48 s on 4 vCPUs (AMD EPYC)."]}}